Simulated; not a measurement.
{"formula": "GaCrS3", "space_group": "C2/c", "property": "refractive index and optical absorption", "method": {"name": "r²SCAN by independent particles, moved to HSE06's gap, without excitons, local fields, phonons or spin–orbit coupling", "program": "dft", "known_error": "We have no test on magnets, and in our tests on 54 other crystals with direct gaps over 1.2 eV, it missed the refractive index measured below the gap by 3% on average."}, "notes": ["In a magnet one shift for all transitions is crude, and those within an ion's own shell, which colour many such crystals, are missing.", "HSE06 can open a false gap in a magnetic chalcogenide, pnictide or intermetallic compound of V, Cr, Fe, Co or Ni that is really a metal, or make a real gap far too wide: in one of our tests three times the measured one.", "The onsets share the error of HSE06's gap. In our tests on 44 magnetic insulators of 3d metals, HSE06 missed the measured gap, mostly an edge of absorption, by 0.7 eV on average, and was usually too wide.", "The remaining notes are on the crystal's structure and ground state.", "r²SCAN can choose the wrong magnetic order, or give one to a crystal that really has none."], "caution": "Some of these results are doubtful; see the notes after them.", "structure": {"cell": {"a": 11.558, "b": 10.629, "c": 6.221, "beta": 100.23}, "sites": [["Ga", "8f", 0.1822, 0.0939, 0.2981], ["Cr", "4e", 0, 0.4107, 0.25], ["Cr", "4e", 0, 0.7571, 0.25], ["S", "8f", 0.1097, 0.4129, 0.6215], ["S", "8f", 0.122, 0.267, 0.1023], ["S", "8f", 0.1273, 0.0899, 0.6276]], "relaxed_in": "r²SCAN", "starting_structure": "a calculated one from the Alexandria database"}, "values": {"refractive_index_at_long_wavelengths": 2.76, "electronic_permittivity": 7.63, "refractive_index_at_589_nm": 3.15, "refractive_index_at_589_nm_by_polarisation": {"at 21° from a": 3.11, "at 18° from c": 3.15, "at 16° from b": 3.18}, "birefringence_at_long_wavelengths": 0.071, "birefringence_at_589_nm": 0.073, "abbe_number": null, "onset_of_direct_absorption_at_1_per_μm_eV": 2.17, "onset_above_band_gap_eV": 0.22, "onset_of_direct_absorption_at_10_per_μm_eV": 2.62, "direct_absorption_at_589_nm_per_μm": 0.29, "efficiency_of_an_ideal_solar_cell_0.5_μm_thick_by_direct_absorption_percent": 17.5}, "ground_state": {"method": "r²SCAN", "program": "dft", "energy_above_hull_meV_per_atom": 43, "magnetic_order": "antiferromagnetic"}, "notes_on_the_results": {"notes": ["Every transition is moved up by 0.73 eV, which makes the least direct gap 2.01 eV, as in HSE06. The band gap in HSE06 is 1.96 eV, and without phonons nothing is absorbed between the two.", "The transition across r²SCAN's least direct gap is weak: its Kane energy 2|p|²/m is 0.02 eV, as a mean over polarisations. The first transition at that point whose mean Kane energy is 1 eV or more lies 1.63 eV higher.", "Some polarisation reaches 1 per μm at 2.13 eV, and at 2.23 eV all of them do, a spread of 0.10 eV. The first polarisation lies at 25° from b and the last at 24° from c, 85° apart.", "Up to 9 eV, the mean ε₂, smoothed by 0.1 eV, has a peak of 8.7 at 4.9 eV.", "Light of 589 nm lies above the direct gap, so the index there is the real part of a complex one, which we haven't tested and which can change fast with the wavelength. The mean index rises by 0.3611 from 656 to 486 nm, for an Abbe number of 6.0, which doesn't count, since the crystal absorbs at or near those wavelengths.", "Sunlight (AM1.5G) offers 15.6 mA/cm² above the band gap of 1.96 eV, of which a film 500 nm thick on a mirror, with no reflection at its front, absorbs 11.5 by direct transitions. With only the radiative loss of a perfect absorber with that gap, a film's efficiency would be 17.5%.", "The remaining notes are on the crystal's structure and ground state.", "The crystal lies 43 meV per atom above another structure of this formula, one built by analogy with a form of GaCrSe₃, in space group Pnma.", "Without a U, the gap in r²SCAN of a compound with moments on an open d shell can be several times too narrow."]}, "run_times": {"this_property": ["HSE06 single point with band energies (40 atoms, 12 k-points, bands at 9 k-points, spin-polarised): 1.7 min on 32 vCPUs (AMD EPYC).", "r²SCAN single point with independent-particle optics (40 atoms, 64 k-points, 367 bands, k·p interpolation between the k-points, spin-polarised): 5.3 min on 16 vCPUs (AMD EPYC).", "r²SCAN single point with independent-particle optics (40 atoms, 64 k-points, 1 k-point for the optics, 95 empty bands, spin-polarised): 1.8 min on 16 vCPUs (AMD EPYC).", "Together these used 2.8 vCPU-hours."]}}